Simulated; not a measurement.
{"formula": "C10H9CuN3O6PV", "space_group": "P-1", "property": "magnetic ground state among collinear orders", "method": {"name": "r²SCAN+rVV10", "program": "dft", "known_error": "On insulators without a U in our tests, it told rightly whether a magnet has a net moment or is an antiferromagnet in 124 of 135, missed measured ordered moments by 0.4 μB on average, and gave an order to 9 of 22 that really have none. Its competing phases and elements may have used any of our builds. Put on one zero, their energies agreed within 0.13 meV per atom in nine of ten, but about one magnetic run in fifty ended in another state."}, "notes": ["The moments are spins alone, and a site's is that within a sphere whose radius is about 0.4 of its atom's shortest bond.", "A label such as O2 counts that element's sites, in the structure's order.", "r²SCAN binds monovalent Cu in oxides too weakly against divalent Cu and the metal, by about 0.1 eV for each Cu atom in our test against measurement. So it makes Cu₂O unstable against CuO and Cu, though the real one is stable.", "Without a U, the gap in r²SCAN+rVV10 of a compound with moments on an open d shell can be several times too narrow."], "caution": "Some of these results are doubtful; see the notes after them.", "structure": {"cell": {"a": 7.258, "b": 9.206, "c": 10.339, "alpha": 110.41, "beta": 107.27, "gamma": 86.62}, "sites": [["Cu", "2i", 0.1984, 0.5156, 0.2564], ["V", "2i", 0.4084, 0.6908, 0.1032], ["C", "2i", -0.0164, 0.7831, 0.8079], ["C", "2i", 0.0323, 0.0722, 0.3459], ["C", "2i", 0.0267, 0.918, 0.7918], ["C", "2i", 0.1299, 0.198, 0.461], ["C", "2i", 0.1709, 0.3315, 0.4362], ["C", "2i", 0.3247, 0.798, 0.4815], ["C", "2i", 0.3214, 0.6007, 0.5717], ["C", "2i", 0.4198, 0.9008, 0.6155], ["C", "2i", 0.4196, 0.6997, 0.7119], ["C", "2i", 0.4706, 0.8494, 0.7331], ["P", "2i", 0.1864, 0.3768, 0.9188], ["O", "2i", 0.0222, 0.3266, 0.7823], ["O", "2i", 0.1397, 0.3875, 0.0546], ["O", "2i", 0.3546, 0.2593, 0.9023], ["O", "2i", 0.2813, 0.5368, 0.9368], ["O", "2i", 0.2862, 0.8431, 0.1269], ["O", "2i", 0.4254, 0.62, 0.2335], ["N", "2i", 0.1162, 0.3404, 0.3034], ["N", "2i", 0.2796, 0.6491, 0.4587], ["N", "2i", 0.2719, 0.4527, 0.5548], ["H", "2i", 0.0006, 0.9666, 0.3609], ["H", "2i", 0.026, 0.7699, 0.9123], ["H", "2i", 0.1053, 0.0135, 0.8852], ["H", "2i", 0.2821, 0.8301, 0.3859], ["H", "2i", 0.1724, 0.1991, 0.5711], ["H", "2i", 0.3323, 0.4249, 0.645], ["H", "2i", 0.4558, 1.0183, 0.6281], ["H", "2i", 0.4514, 0.0728, 0.1605], ["H", "2i", 0.4528, 0.6552, 0.7999]], "relaxed_in": "r²SCAN+rVV10", "starting_structure": "a measured one from the Crystallography Open Database"}, "values": {"magnetic_order": "ferromagnetic", "kind_of_order_is_decided_in_this_method": false, "net_moment_μB_per_formula_unit": 1.0, "magnetisation_T": 0.038, "site_moments_μB": {"Cu": 0.67, "O2": 0.04, "N1": 0.06, "N2": 0.06}, "list_of_orders": [{"order": "spins opposed in none of the Cu–Cu pairs at 5.14 Å, none at 5.69 Å, all at 6.59 Å and all at 9.18 Å", "energy_meV_per_magnetic_atom": -0.1}, {"order": "spins opposed in none of the Cu–Cu pairs at 5.14 Å, none at 5.69 Å, all at 6.59 Å and none at 9.18 Å", "energy_meV_per_magnetic_atom": 0.0}, {"order": "spins opposed in none of the Cu–Cu pairs at 5.14 Å, none at 5.69 Å, none at 6.59 Å and all at 9.18 Å", "energy_meV_per_magnetic_atom": 0.0}, {"order": "spins opposed in none of the Cu–Cu pairs at 5.14 Å, all at 5.69 Å, none at 6.59 Å and all at 9.18 Å", "energy_meV_per_magnetic_atom": 0.0}, {"order": "parallel spins", "energy_meV_per_magnetic_atom": 0}, {"order": "spins opposed in all of the Cu–Cu pairs at 5.14 Å, none at 5.69 Å, none at 6.59 Å and all at 9.18 Å", "energy_meV_per_magnetic_atom": 0.1}]}, "ground_state": {"method": "r²SCAN+rVV10", "program": "dft", "energy_above_hull_meV_per_atom": 196}, "notes_on_the_results": {"notes": ["By their coarse meshes of k-points, the list's energies can be several meV off.", "The lowest orders that were compared lie within 1 meV per magnetic atom of each other, so in this method the crystal would order only below about 10 K, if at all, unless other pairs of spins couple more strongly.", "The crystal's relaxation moved far from the starting structure.", "Its volume ends 8% smaller and its cell's b ends 7% shorter than in the measured structure from which it began. The calculation leaves out thermal and zero-point expansion.", "The magnetic order is undecided, since the lowest states are too close to rank with confidence. One of them has opposed spins and no net moment, and the values are for another.", "No state is clearly lower than this one, of those found from 22 collinear starts. The list's distances and energies, per Cu, are from rougher runs with fewer k-points, on the structure relaxed from parallel spins. With the full k-points, and relaxed only where that promised a gain, the best other state lies 0.1 meV per Cu lower. That is so slight that parallel spins are shown by convention. The gap depends on the order: in r²SCAN+rVV10 and on the same k-points, another state, with opposed spins and no net moment, has a gap that is 0.06 eV wider. The list leaves out further states, from 0.0 up."]}}